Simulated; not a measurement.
{"formula": "K2CdSb(SH)S3", "space_group": "P-1", "property": "refractive index and optical absorption", "method": {"name": "r²SCAN+rVV10 by independent particles, moved to HSE06's gap, without excitons, local fields, phonons or spin–orbit coupling", "program": "dft", "known_error": "In our tests on 54 crystals with direct gaps over 1.2 eV, it missed the refractive index measured below the gap by 3% on average, while Abbe numbers were about a quarter too high, and absorption near the edge was often only half the measured."}, "notes": ["Local fields, which are strong in a molecule or a molecular ion, would lower the index most along its bonds, and can halve the birefringence. If p, d or f levels of Sb form a band edge, spin–orbit coupling mixes them, which can brighten a weak or forbidden transition, though not one that parity forbids, and can shrink the spread between polarisations.", "The onsets share the error of HSE06's gap. In our tests on 150 semiconductors to which it gave 1 to 4 eV, HSE06 missed the measured gap by 0.3 eV on average, and was up to about 1 eV too narrow in ionic ones.", "Coordinates of k are in the reciprocal axes of the conventional cell.", "The remaining notes are on the crystal's structure and ground state.", "The gap in r²SCAN+rVV10 is typically 20 to 30% too narrow, by our tests."], "structure": {"cell": {"a": 7.195, "b": 7.477, "c": 8.756, "alpha": 77.16, "beta": 88.62, "gamma": 87.39}, "sites": [["K", "2i", 0.203, 0.1533, 0.0564], ["K", "2i", 0.2613, 0.8798, 0.5741], ["Cd", "2i", 0.2591, 0.6157, 0.2042], ["Sb", "2i", 0.2605, 0.3786, 0.6146], ["H", "2i", 0.3842, 0.6365, 0.8766], ["S", "2i", 0.0012, 0.1841, 0.7065], ["S", "2i", 0.2064, 0.602, 0.9217], ["S", "2i", 0.3133, 0.2923, 0.362], ["S", "2i", 0.4892, 0.1658, 0.7631]], "relaxed_in": "r²SCAN+rVV10", "starting_structure": "a calculated one from the Open Quantum Materials Database"}, "values": {"refractive_index_at_long_wavelengths": 2.13, "electronic_permittivity": 4.53, "refractive_index_at_589_nm": 2.23, "refractive_index_at_589_nm_by_polarisation": {"nearly perpendicular to the ac plane": 2.13, "at 6° from a": 2.25, "at 6° from c": 2.31}, "birefringence_at_long_wavelengths": 0.139, "birefringence_at_589_nm": 0.179, "abbe_number": 14, "onset_of_direct_absorption_at_1_per_μm_eV": 3.74, "onset_above_band_gap_eV": 0.12, "onset_of_direct_absorption_at_10_per_μm_eV": 3.91, "direct_absorption_at_589_nm_per_μm": 0, "efficiency_of_an_ideal_solar_cell_0.5_μm_thick_by_direct_absorption_percent": 0.5}, "ground_state": {"method": "r²SCAN+rVV10", "program": "dft", "energy_above_hull_meV_per_atom": 0, "magnetic_order": "none"}, "notes_on_the_results": {"notes": ["Every transition is moved up by 0.55 eV, which makes the least direct gap 3.63 eV, as in HSE06. The band gap in HSE06 is 3.61 eV, and without phonons nothing is absorbed between the two.", "The transition across r²SCAN+rVV10's least direct gap, at the zone-boundary point k = (0, 0.5, 0), is forbidden or nearly so: its Kane energy 2|p|²/m is under 0.01 eV. The first transition at that point whose mean Kane energy is 1 eV or more lies 0.30 eV higher.", "Some polarisation reaches 1 per μm at 3.66 eV, and at 3.88 eV all of them do, a spread of 0.22 eV. The first polarisation lies at 26° from a and the last at 46° from b, 83° apart.", "Up to 11 eV, the mean ε₂, smoothed, has peaks of 5.3 at 4.7 eV and 6.2 at 7.5 eV."]}, "run_times": {"this_property": ["HSE06 single point with band energies (18 atoms, 18 k-points, bands at 9 k-points): 41 s on 16 vCPUs (AMD EPYC).", "r²SCAN+rVV10 single point with independent-particle optics, 2 runs (18 atoms, 48 k-points): 21 s (1 k-point for the optics, 37 empty bands) and 3.8 min (84 empty bands) on 16 vCPUs (AMD EPYC).", "Together these used 77 vCPU-minutes."]}}